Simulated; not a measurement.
{"formula": "Hg3MnS4", "space_group": "Pmn2_1", "property": "altermagnetism and spin splitting", "method": {"name": "r²SCAN+rVV10", "program": "dft", "known_error": "Its classing of a given order agreed with a second analysis for all 137 antiferromagnets in our tests, so it is as sure as the calculated order and structure."}, "notes": ["These values belong to the calculated collinear order, which may well not be the real one, and another order would have others.", "The values leave out spin–orbit coupling.", "The remaining notes are on the crystal's structure and ground state.", "Without a U, the gap in r²SCAN+rVV10 of a compound with moments on an open d shell can be several times too narrow.", "r²SCAN+rVV10 can choose the wrong magnetic order, or give one to a crystal that really has none."], "caution": "The crystal's structure or ground state is in some doubt; see the notes after the results.", "values": {"is_altermagnet": false, "largest_spin_moment_within_a_sphere_μB": 4.14, "best_other_order_less_best_altermagnet_meV_per_magnetic_atom": -3.4}, "structure": {"cell": {"a": 8.197, "b": 7.099, "c": 6.724}, "sites": [["Hg", "2a", 0, 0.1637, 0], ["Hg", "4b", 0.2492, 0.3322, 0.4988], ["Mn", "2a", 0, 0.8313, 0.5007], ["S", "2a", 0, 0.1492, 0.6202], ["S", "2a", 0, 0.83, 0.1452], ["S", "4b", 0.2397, 0.6729, 0.6191]], "relaxed_in": "r²SCAN+rVV10", "starting_structure": "a calculated one from the Alexandria database"}, "ground_state": {"method": "r²SCAN+rVV10", "program": "dft", "energy_above_hull_meV_per_atom": 40, "magnetic_order": "antiferromagnetic"}, "notes_on_the_results": {"notes": ["In the calculated order, spins are opposed in half of the Mn–Mn pairs at 5.82 Å and in none at 6.72 Å. The real crystal's pattern can be another.", "It isn't an altermagnet, since a translation takes one spin's atoms to the other's, which makes the two spins' bands the same at every k-point. Of the orders that were searched, the best altermagnet lies 3.4 meV per Mn higher. That compares the best order of each sort on the structure and k-points of the search's rougher runs, and so leaves out what each gains by relaxing.", "The remaining notes are on the crystal's structure and ground state.", "The ground state's band edges weren't searched for again with spin–orbit coupling, so its gap with that may be too wide."]}}